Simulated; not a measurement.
{"formula": "HfRhGa", "space_group": "P-62m", "property": "dilute substitutional solute", "of": {"solute": "As"}, "method": {"name": "r²SCAN supercell, relaxed in a fixed cell and corrected for its strain", "program": "dft", "known_error": "In pure non-magnetic metals, plain r²SCAN missed 22 measured heats of solution by 0.13 eV on average and up to 0.5, 32 changes of volume by 0.6 Å³ and up to 3.8, with transition metals' the worst, and 18 bindings with a vacancy by 0.07 eV and up to 0.2, and all three heats at saturation were 0.3 to 0.7 eV too high; no compound was checked."}, "notes": ["One atom of As took the place of one of Ga or Rh or Hf in a supercell of 54 atoms that repeats every 9.7 Å, and the atoms were relaxed in the fixed cell. Each of four unlike sites was calculated.", "An element's sites are numbered in the order in which the structure lists them.", "The values leave out spin–orbit coupling."], "values": {"replaces": "Ga", "heat_of_solution_from_its_element_eV": -1.06, "chemical_potential_of_the_replaced_atom_for_that_heat_from_its_element_eV": -0.73, "heat_of_solution_at_saturation_eV": 0.65, "change_of_volume_Å3_per_solute_atom": 0.0}, "structure": {"cell": {"a": 7.28, "c": 3.237}, "sites": [["Hf", "3f", 0.3894, 0, 0], ["Rh", "1a", 0, 0, 0], ["Rh", "2d", "1/3", "2/3", 0.5], ["Ga", "3g", 0.7239, 0, 0.5]], "relaxed_in": "r²SCAN", "starting_structure": "a calculated one from the Materials Project"}, "ground_state": {"method": "r²SCAN", "program": "dft", "energy_above_hull_meV_per_atom": 0, "magnetic_order": "none"}, "notes_on_the_results": {"notes": ["Its heat of solution on Ga is −1.06 eV, counted from black As (space group Cmce, not its usual form), so dissolving it gives off heat. That is for the growth of the host that favours the solute most, with a chemical potential, counted from the element at 0 K, of −0.73 eV for Ga, in equilibrium with solid HfRh (structure by analogy). The heat would be −0.49 eV on Rh2, −0.07 eV on Rh1 and 1.10 eV on Hf, in the growth that favours each. So those differences needn't be site preferences. The As prefers the site of Ga to that of Rh2 by 0.68 eV where the host is grown poorest in Ga, the site of Ga to that of Rh2 by 0.25 eV where it is poorest in Rh, and the site of Ga to that of Rh2 by 0.36 eV where it is poorest in Hf. At saturation the heat on Ga is 0.65 eV, with chemical potentials, counted from the elements at 0 K, of −1.38 eV for As and −0.41 eV for Ga, in equilibrium with solid Rh₂HfGa from OQMD and solid HfAs from the Materials Project. That heat depends on how stable solid Rh₂HfGa really is, for which only a predicted structure was used. The higher the heat at saturation, the less dissolves.", "With the As on Ga, relaxing moves the nearest atoms: 4 Rh by between 0.05 Å inwards and 0.09 Å outwards; 6 Hf by 0.02 Å outwards on average. The As ends 0.13 Å off the site, and as nearest neighbours has 4 Rh at 2.57 to 2.69 Å and 6 Hf at 2.99 to 3.06 Å. By the cell's stress and the host's bulk modulus, each atom of As would hardly change the crystal's volume, by 0.0 Å³. The solute is set against the supercell relaxed without it, which lies 0.19 eV under the undistorted crystal. This state has no moments, and no run started with one on the solute.", "On Rh2 the As would change the volume by +5.1 Å³, and has 3 Ga at 2.74 to 2.92 Å, 6 Hf at 2.81 to 2.88 Å and 1 Rh at 3.16 Å. On Rh1 it would change the volume by +5.3 Å³, and has 6 Ga at 2.70 Å and 3 Hf at 2.79 Å. On Hf it would change the volume by −3.1 Å³, and has 5 Rh at 2.63 to 2.71 Å, 6 Ga at 2.94 to 3.27 Å and 2 Hf at 3.09 to 3.25 Å.", "No site between the atoms was calculated. Each cell was relaxed again after the As had been pushed 0.3 Å off its place, so that no symmetry could hold it. That lowered the cell's energy by 0.22 eV for the lone As on Rh2, and the results above are for that form. A lower form may still have been missed. Zero-point motion and the entropy of vibrations are left out."]}, "run_times": {"this_property": ["Choice of a supercell: 2 s on 16 vCPUs (AMD EPYC).", "r²SCAN single point (9 atoms, 1,050 k-points): 36 s on 16 vCPUs (AMD EPYC).", "r²SCAN single point, 16 runs: from 31 s (9 atoms, 1,050 k-points) to 8.4 min (54 atoms, 175 k-points) on 16 vCPUs, summing to 52 min.", "r²SCAN relaxation in a fixed cell, 13 runs (54 atoms, 3×3×3 k-mesh): from 32 s (4 steps) to 4.1 min (9 steps) on 16 vCPUs, summing to 28 min.", "Together these used 21 vCPU-hours.", "Its runs, timed or not, include those on the perfect crystal, but not any shared ones behind its elements' energies and its competing phases."]}}